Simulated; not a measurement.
{"material": "amorphous SiO₂/largely crystalline HfO₂ with an oxide layer of 75% Rb and 25% U", "family": "dipole layers between amorphous silica and largely crystalline hafnia", "design": {"dopant": "Rb", "codopant": "U", "share": 25}, "added_cations_1e14_per_cm2": {"Rb": 5.44, "U": 1.81}, "method": "Learned potentials made this structure. NEP89 quenched the two films, and PET-MAD relaxed them, and then, with every mass set to 25 u, melted the middle of the stack at 5000 K, held it at 3200 K for 4.5 ps, cooled it to 1400 K in 9 ps and then to 100 K, and relaxed it. r²SCAN at 500 eV (PAW, Γ point, dipole correction) then relaxed it for up to 12 steps, towards 0.12 eV/Å. Atoms tagged 0 stayed where the potentials put them, and those tagged 2 moved as one body. The undoped stacks' and crystalline oxides' values were calculated beforehand in the DFT code, with the same PAW files. A threshold shift is the vacuum step of a blank, which is the same stack with a layer of HfO₂, less this stack's.", "check_against_measurements": "This method missed its check: for six elements, differences between mean shifts were 0.32 V off, where 0.25 was allowed and predicting no change gives 0.44. That supports a large change's direction, and not its size. The other quantities are unchecked. No measured shift was compared for Rb. No measured shift was compared for U.", "limits": "There is no silicon channel, gate metal or fixed charge, and the layer was put at the interface by hand. The potentials have no explicit long-range electrostatics. PET-MAD's energies favour large dipoles more than r²SCAN's do, so it probably exaggerates differences between layers. The slab's free faces can set its gap. The melt's height is fixed by an assumed volume for each oxide, which the added thickness mostly repeats.", "note": "This is one small glass. Its step scatters from glass to glass by 0.6 to 1.2 V, depending on the layer, so only the mean of many is a prediction. A state's shares are as the DFT code divides it among the atoms, and another division would give other shares.", "zero_of_the_shifts": "The blank only adds HfO₂ to HfO₂, which should shift nothing, yet its vacuum step lies 0.26 ± 0.05 V from that of the stack with no layer, for an unknown cause. So the zero of these shifts is unsure by about that much, and those from the blank were mostly more negative than the measured ones.", "threshold_shift_of_all_cells_V": {"mean": -1.321, "standard_error": 0.109, "cells": 113, "mean_from_the_stack_with_no_layer": -1.048}, "r2SCAN": {"vacuum_step_hafnia_less_silica_eV": -1.803, "slab_gap_eV": 0.893, "highest_filled_state_shares": {"O": 0.94, "Si": 0.06, "Hf": 0.0, "Rb": 0.0, "U": 0.0}, "lowest_empty_state_shares": {"O": 0.08, "Si": 0.0, "Hf": 0.0, "Rb": 0.0, "U": 0.91}, "threshold_shift_V": 0.389, "largest_force_left_eV_per_angstrom": 0.116, "dopants": {"Rb": {"effective_coordination_number": 6.28, "oxygen_bond_angstrom": 2.993, "share_of_its_oxygens_on_Si": 0.61, "share_of_its_oxygens_on_Hf": 0.35}, "U": {"effective_coordination_number": 4.89, "oxygen_bond_angstrom": 2.045, "share_of_its_oxygens_on_Si": 0.3, "share_of_its_oxygens_on_Hf": 0.4}}, "Si_O_Si_bridges": 42, "oxygens_on_one_Si": 11, "O_O_bonds": 0}, "structure_from_the_learned_potentials": {"cell_angstrom": [10.5, 10.5, 30.0], "elements": "O O O O O Si Si O Si Si Si O Si Si O O O Si O Si Si O O Si Si Si O O O O O Si O O O O O O O O Si O O O Si O O O O O O O O Si O O O Si Si O Si Si Si O Si O Si O O O O O Hf O O O Hf O Hf O O O O O O O Hf O O O Hf Hf O O O O Hf O O O O O O Hf Hf O Hf O Hf O O Hf O O Hf Hf O O Hf O Hf O Hf O Hf O Hf O O Hf O Hf O O Hf O O O O O O O Hf Hf O O O O O O O Rb Rb U Rb O O Rb Rb U Rb", "tags": "10101100000011110010110100110001001100111010000101011100101101001011011021122222121211221221222121211111111222211122211221121112221212122121121111111111111111111", "positions_angstrom": [[1.207, 6.941, 11.605], [6.463, 9.793, 5.451], [9.187, 7.728, 11.091], [7.145, 3.904, 5.832], [8.653, 5.411, 12.255], [9.293, 0.763, 9.161], [5.062, 9.721, 6.289], [4.737, 3.018, 6.375], [2.286, 0.317, 6.369], [1.471, 7.931, 7.638], [6.609, 5.971, 8.724], [3.157, 4.156, 8.105], [2.623, 6.043, 11.849], [8.685, 3.755, 12.074], [0.915, 7.957, 9.24], [5.614, 4.566, 13.447], [5.326, 6.929, 8.35], [5.747, 4.28, 6.567], [4.11, 6.751, 11.736], [3.699, 2.698, 7.565], [0.098, 7.116, 10.389], [4.67, 3.17, 11.375], [3.79, 0.089, 5.733], [5.793, 3.154, 12.596], [8.681, 3.822, 6.4], [6.807, 9.943, 8.718], [10.006, 0.415, 10.458], [4.922, 9.125, 12.286], [4.597, 8.189, 6.18], [6.177, 4.528, 8.118], [0.676, 4.201, 8.744], [4.02, 2.115, 10.342], [8.748, 3.639, 8.02], [8.982, 10.395, 5.512], [9.327, 3.036, 13.306], [7.021, 6.021, 10.265], [1.889, 9.407, 7.08], [8.011, 6.479, 8.004], [9.384, 3.416, 10.574], [7.688, 0.795, 9.1], [2.152, 4.038, 9.404], [4.516, 2.015, 8.784], [7.173, 3.279, 11.73], [9.978, 0.842, 7.728], [9.97, 1.032, 6.112], [5.452, 10.163, 7.828], [8.366, 7.775, 5.689], [2.442, 2.589, 10.134], [2.732, 6.909, 7.386], [3.505, 8.928, 9.905], [0.962, 0.732, 5.505], [4.96, 7.243, 14.205], [4.302, 0.679, 11.003], [5.209, 7.559, 12.62], [9.45, 2.54, 5.753], [2.49, 1.681, 7.242], [6.834, 7.374, 12.39], [7.912, 9.303, 6.03], [4.65, 9.592, 10.695], [6.255, 9.416, 10.128], [9.066, 6.73, 6.744], [7.957, 6.637, 11.46], [4.341, 6.862, 7.04], [4.889, 5.607, 6.135], [0.983, 0.661, 16.99], [9.337, 5.275, 6.062], [9.675, 4.287, 9.263], [10.47, 1.942, 17.136], [0.046, 7.358, 7.074], [2.495, 5.144, 10.498], [9.802, 5.838, 9.742], [7.828, 9.237, 7.664], [9.52, 9.365, 23.009], [6.725, 5.883, 20.241], [9.321, 7.676, 18.917], [0.133, 0.615, 22.729], [6.852, 7.614, 24.1], [5.7, 2.365, 24.539], [4.261, 2.363, 23.019], [2.892, 9.356, 24.482], [6.737, 9.5, 20.204], [0.448, 5.865, 24.545], [3.181, 6.196, 16.444], [5.701, 5.868, 24.539], [1.404, 9.476, 20.714], [9.221, 5.863, 20.791], [6.852, 4.115, 24.105], [2.891, 5.86, 24.493], [0.4, 6.442, 16.999], [0.134, 4.113, 22.732], [9.517, 2.365, 23.012], [2.755, 7.5, 20.46], [2.855, 0.613, 22.534], [5.38, 4.113, 22.723], [2.892, 2.355, 24.498], [1.903, 8.188, 14.891], [9.519, 5.865, 23.008], [4.001, 2.262, 20.781], [0.448, 2.362, 24.549], [4.092, 4.171, 18.918], [6.77, 2.24, 20.517], [3.974, 9.43, 20.594], [2.648, 5.363, 13.311], [5.29, 2.496, 19.209], [0.096, 5.861, 18.975], [6.537, 7.713, 18.455], [10.498, 9.355, 19.256], [5.382, 7.611, 22.714], [4.263, 5.861, 23.018], [2.858, 7.601, 22.533], [8.139, 2.369, 24.477], [7.812, 7.632, 20.259], [6.633, 3.92, 18.65], [3.892, 5.81, 21.006], [1.6, 7.61, 24.118], [1.599, 4.11, 24.125], [8.108, 4.115, 22.52], [9.194, 9.314, 20.917], [5.497, 5.763, 18.494], [8.108, 0.619, 22.52], [6.849, 0.616, 24.102], [3.912, 3.67, 15.499], [2.536, 0.625, 20.467], [8.139, 9.366, 24.47], [2.653, 4.191, 20.376], [1.298, 4.132, 18.8], [7.962, 0.58, 20.494], [2.856, 4.103, 22.541], [0.449, 9.363, 24.546], [4.265, 9.361, 23.011], [9.269, 2.467, 20.836], [1.601, 0.611, 24.12], [1.443, 5.914, 20.527], [0.136, 7.616, 22.724], [7.932, 4.166, 20.318], [5.7, 9.365, 24.532], [8.14, 5.869, 24.472], [1.476, 2.356, 20.626], [8.11, 7.613, 22.517], [1.459, 7.794, 18.843], [5.861, 5.606, 16.557], [5.378, 0.615, 22.717], [0.042, 2.51, 19.104], [5.073, 9.135, 18.809], [0.311, 9.625, 17.169], [5.88, 1.925, 13.58], [9.299, 4.191, 18.808], [1.934, 0.752, 15.77], [3.624, 9.072, 17.284], [5.202, 0.686, 18.431], [9.351, 0.586, 19.074], [1.617, 9.9, 11.836], [1.081, 3.408, 14.849], [4.342, 5.363, 14.927], [8.209, 7.294, 16.074], [1.582, 0.707, 18.626], [4.112, 7.26, 19.006], [7.793, 0.311, 12.339], [4.334, 0.2, 14.919], [1.956, 7.895, 16.709], [7.658, 3.072, 15.625]]}, "structure_after_r2SCAN": {"cell_angstrom": [10.5, 10.5, 30.0], "elements": "O O O O O Si Si O Si Si Si O Si Si O O O Si O Si Si O O Si Si Si O O O O O Si O O O O O O O O Si O O O Si O O O O O O O O Si O O O Si Si O Si Si Si O Si O Si O O O O O Hf O O O Hf O Hf O O O O O O O Hf O O O Hf Hf O O O O Hf O O O O O O Hf Hf O Hf O Hf O O Hf O O Hf Hf O O Hf O Hf O Hf O Hf O Hf O O Hf O Hf O O Hf O O O O O O O Hf Hf O O O O O O O Rb Rb U Rb O O Rb Rb U Rb", "tags": "10101100000011110010110100110001001100111010000101011100101101001011011021122222121211221221222121211111111222211122211221121112221212122121121111111111111111111", "positions_angstrom": [[1.136, 6.946, 11.549], [6.463, 9.793, 5.451], [9.117, 7.713, 11.081], [7.145, 3.904, 5.832], [8.572, 5.375, 12.243], [9.295, 0.737, 9.157], [5.062, 9.721, 6.289], [4.737, 3.018, 6.375], [2.286, 0.317, 6.369], [1.471, 7.931, 7.638], [6.609, 5.971, 8.724], [3.157, 4.156, 8.105], [2.52, 6.043, 11.745], [8.584, 3.721, 12.008], [0.862, 7.986, 9.225], [5.559, 4.471, 13.373], [5.326, 6.929, 8.35], [5.747, 4.28, 6.567], [4.035, 6.681, 11.789], [3.699, 2.698, 7.565], [0.029, 7.135, 10.345], [4.562, 3.104, 11.35], [3.79, 0.089, 5.733], [5.742, 3.075, 12.493], [8.681, 3.822, 6.4], [6.807, 9.943, 8.718], [10.018, 0.372, 10.443], [4.853, 9.089, 12.253], [4.597, 8.189, 6.18], [6.177, 4.528, 8.118], [0.676, 4.201, 8.744], [3.942, 2.054, 10.309], [8.748, 3.639, 8.02], [8.982, 10.395, 5.512], [9.14, 2.949, 13.245], [6.975, 6.024, 10.269], [1.889, 9.407, 7.08], [8.011, 6.479, 8.004], [9.37, 3.418, 10.561], [7.691, 0.787, 9.108], [2.142, 4.025, 9.373], [4.516, 2.015, 8.784], [7.082, 3.274, 11.584], [9.978, 0.842, 7.728], [9.97, 1.032, 6.112], [5.452, 10.163, 7.828], [8.366, 7.775, 5.689], [2.383, 2.57, 10.094], [2.732, 6.909, 7.386], [3.495, 8.791, 9.878], [0.962, 0.732, 5.505], [4.859, 7.215, 14.192], [4.174, 0.601, 10.938], [5.134, 7.54, 12.626], [9.45, 2.54, 5.753], [2.49, 1.681, 7.242], [6.771, 7.342, 12.414], [7.912, 9.303, 6.03], [4.602, 9.53, 10.649], [6.227, 9.411, 10.12], [9.066, 6.73, 6.744], [7.901, 6.624, 11.464], [4.341, 6.862, 7.04], [4.889, 5.607, 6.135], [0.273, 0.42, 16.402], [9.337, 5.275, 6.062], [9.674, 4.283, 9.249], [9.732, 1.679, 16.566], [0.046, 7.358, 7.074], [2.487, 5.179, 10.397], [9.769, 5.836, 9.717], [7.828, 9.237, 7.664], [8.673, 9.132, 22.441], [5.915, 5.654, 19.744], [8.547, 7.422, 18.325], [-0.714, 0.382, 22.162], [6.005, 7.381, 23.532], [4.853, 2.132, 23.972], [3.414, 2.13, 22.452], [2.045, 9.123, 23.914], [5.926, 9.27, 19.722], [-0.399, 5.632, 23.977], [2.756, 5.984, 16.124], [4.854, 5.635, 23.972], [0.562, 9.253, 20.144], [8.408, 5.629, 20.226], [6.006, 3.882, 23.537], [2.044, 5.626, 23.925], [-0.197, 6.132, 16.445], [-0.713, 3.88, 22.165], [8.671, 2.132, 22.444], [1.928, 7.283, 19.911], [2.008, 0.38, 21.966], [4.534, 3.88, 22.156], [2.045, 2.122, 23.93], [1.435, 7.872, 14.419], [8.672, 5.632, 22.44], [3.167, 2.023, 20.217], [-0.398, 2.129, 23.981], [3.289, 3.931, 18.381], [5.943, 1.991, 20.012], [3.151, 9.231, 20.067], [2.424, 5.226, 13.131], [4.496, 2.262, 18.677], [-0.686, 5.604, 18.376], [5.756, 7.502, 17.982], [9.694, 9.118, 18.648], [4.535, 7.378, 22.146], [3.416, 5.628, 22.451], [2.011, 7.368, 21.966], [7.292, 2.136, 23.909], [7.033, 7.398, 19.7], [5.832, 3.68, 18.179], [3.072, 5.572, 20.427], [0.754, 7.377, 23.551], [0.752, 3.877, 23.557], [7.261, 3.882, 21.952], [8.387, 9.076, 20.333], [4.681, 5.551, 18.066], [7.261, 0.386, 21.952], [6.002, 0.382, 23.535], [3.611, 3.491, 15.128], [1.709, 0.387, 19.914], [7.293, 9.132, 23.902], [1.837, 3.94, 19.806], [0.511, 3.861, 18.22], [7.145, 0.35, 19.925], [2.009, 3.87, 21.973], [-0.397, 9.13, 23.979], [3.418, 9.128, 22.443], [8.448, 2.222, 20.26], [0.754, 0.378, 23.553], [0.632, 5.677, 19.926], [-0.711, 7.382, 22.157], [7.138, 3.924, 19.769], [4.854, 9.132, 23.965], [7.293, 5.636, 23.904], [0.636, 2.107, 20.074], [7.264, 7.38, 21.95], [0.684, 7.596, 18.279], [5.412, 5.381, 16.239], [4.532, 0.382, 22.15], [-0.752, 2.249, 18.532], [4.32, 8.928, 18.32], [-0.398, 9.383, 16.568], [5.839, 1.816, 13.432], [8.509, 3.946, 18.232], [1.272, 0.538, 15.219], [2.92, 8.904, 16.766], [4.51, 0.465, 17.877], [8.543, 0.345, 18.491], [1.551, 9.884, 11.919], [0.745, 3.508, 14.825], [4.052, 5.231, 14.628], [7.53, 7.112, 15.45], [0.83, 0.48, 18.053], [3.32, 7.099, 18.511], [7.875, 0.292, 12.375], [3.897, 0.391, 14.695], [1.367, 7.626, 16.229], [7.35, 2.992, 15.482]]}, "run_times": ["melt and quench of 2 cells with the learned potential PET-MAD, 64 runs (161 atoms): 2,244 to 7,553 s each on 4 vCPUs (AMD EPYC, Intel Xeon).", "r²SCAN relaxation, 122 runs (161 atoms): 326 to 2,683 s each on 16 vCPUs (AMD EPYC, Intel Xeon).", "HSE06 single point, 2 runs (161 atoms): 611 to 837 s each on 16 vCPUs (AMD EPYC)."]}